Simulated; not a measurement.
{"formula": "Sc4ZnGa3", "space_group": "Pmm2", "property": "magnetic ground state among collinear orders", "method": {"name": "r²SCAN", "program": "dft", "known_error": "On metals with no moment on V to Ni or in an f shell in our tests, it told rightly whether a magnet has a net moment or is an antiferromagnet in 4 of 7, gave moments to 7 of 18 that have no magnetic order, and made weak magnets' moments several times too large. Its competing phases and elements may have used any of our builds. Put on one zero, their energies agreed within 0.13 meV per atom in nine of ten, but about one magnetic run in fifty ended in another state."}, "notes": ["The moments are spins alone, and a site's is that within a sphere whose radius is about 0.4 of its atom's shortest bond.", "A label such as Sc1 counts that element's sites, in the structure's order.", "The polarisation is averaged over about 0.1 eV."], "caution": "Some of these results are doubtful; see the notes after them.", "values": {"magnetic_order": "ferromagnetic", "kind_of_order_is_decided_in_this_method": false, "net_moment_μB_per_formula_unit": 1.36, "magnetisation_T": 0.1, "site_moments_μB": {"Sc1": 0.16, "Sc2": 0.16, "Sc3": 0.19, "Sc4": 0.21}, "spin_polarisation_at_fermi_level_percent": 17, "list_of_orders": [{"order": "parallel spins", "energy_meV_per_magnetic_atom": 0}, {"order": "spins opposed in none of the Sc3–Sc4 pairs at 3.76 Å and all of the Sc1–Sc2 pairs at 3.80 Å (0.2 μB on only half of the Sc)", "energy_meV_per_magnetic_atom": 2.0}, {"order": "spins opposed in all of the Sc3–Sc4 pairs at 3.76 Å and none of the Sc1–Sc2 pairs at 3.80 Å (0.2 μB on only 3/4 of the Sc)", "energy_meV_per_magnetic_atom": 4.3}]}, "structure": {"cell": {"a": 3.575, "b": 4.111, "c": 10.563}, "sites": [["Sc", "1a", 0, 0, 0], ["Sc", "1b", 0, 0.5, 0.3025], ["Sc", "1c", 0.5, 0, 0.5019], ["Sc", "1d", 0.5, 0.5, 0.8005], ["Zn", "1a", 0, 0, 0.7249], ["Ga", "1b", 0, 0.5, 0.5766], ["Ga", "1c", 0.5, 0, 0.2273], ["Ga", "1d", 0.5, 0.5, 0.0759]], "relaxed_in": "r²SCAN", "starting_structure": "a calculated one from the Alexandria database"}, "ground_state": {"method": "r²SCAN", "program": "dft", "energy_above_hull_meV_per_atom": 44}, "notes_on_the_results": {"notes": ["By their coarse meshes of k-points, the list's energies can be several meV off.", "Another structure of this formula, one from Alexandria in space group R-3m, lies 13 meV per atom below the crystal.", "The magnetic order is undecided, since the lowest states are too close to rank with confidence. One of them has opposed spins and no net moment, and the values are for another. DFT often gives a metal weak moments that the real one lacks, so this one's may not be real.", "This is the lowest state found from 30 collinear starts. The list's distances and energies, per Sc, are from rougher runs with fewer k-points, on the structure relaxed from parallel spins. With the full k-points, and relaxed only where that promised a gain, the best other state lies 0.1 meV per Sc higher. The list leaves out the state without moments, which lies at +12.8."]}}